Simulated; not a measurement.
{"formula": "La3Sb2Se", "space_group": "P-3m1", "property": "orbital make-up of the electronic states", "method": {"name": "r²SCAN+rVV10, with Löwdin's projections of the states", "program": "our DFT code", "known_error": "In our tests on 61 crystals, our DFT code and VASP agreed within 0.05 eV on a centre and 1 point on a share nine times in ten, but another choice of orbitals often changes a share by 10 to 60% of itself, and typically moves a centre by 0.1 eV, or by 0.3 for an early metal's d and 0.7 for a metal's p."}, "notes": ["Our DFT code projects the states on free atoms' orbitals, made orthogonal by Löwdin's method, and our own script averages over energy, so counts and shares are approximate.", "A shell's centre is the mean energy of the middle 80% of its filled states, over all its element's atoms, and its marks are the means around their 10% and 90% points. Its count includes its share of the bonds, so a formally empty shell has one too.", "Energies are from the Fermi level, and states are counted down to −12 eV, or −17 for La 5d, Sb 5s, Sb 5p and Se 4p. A shell may have gaps between its marks, so its centre is a mean and needn't be a level. Weight in a distant band can pull a mark far out, and the centre too.", "Densities of states are of both spins, and are converged to about 5%, except beside narrow peaks and in dips. Those at the Fermi level are averaged over about 0.1 eV, so beside a steep edge they take in its tail.", "The rest of the states lies in shells that aren't named, such as most elements' outer s, or in no orbital, as between the atoms. Most metals' empty p shells aren't projected on, so their neighbours' counts and shares take in part of that weight.", "The d shell of La is wide enough to take in part of the neighbours' states, so its weight in the filled states and at the Fermi level can be too high.", "The f shell of La is empty in the free atom, so its count is mixed in from other states, and its weight in the filled states and at the Fermi level depends much on the projection.", "These states are calculated without spin–orbit coupling, which would split Sb 5p and Se 4p."], "caution": "The crystal's structure or ground state is in some doubt; see the notes after the results.", "structure": {"cell": {"a": 4.522, "c": 11.019}, "sites": [["La", "1a", 0, 0, 0], ["La", "2d", "1/3", "2/3", 0.3424], ["Sb", "2d", "1/3", "2/3", 0.8258], ["Se", "1b", 0, 0, 0.5]], "relaxed_in": "r²SCAN+rVV10", "starting_structure": "a calculated one from the Open Quantum Materials Database"}, "values": {"filled_shells": {"La 5d": {"electrons_per_atom": 2.0, "centre_eV": -2.82, "lower_mark_eV": null, "upper_mark_eV": -0.7}, "La 4f": {"electrons_per_atom": 0.2, "centre_eV": -1.97, "lower_mark_eV": -4.7, "upper_mark_eV": -0.3}, "Sb 5s": {"electrons_per_atom": 1.5, "centre_eV": -9.06, "lower_mark_eV": -9.3, "upper_mark_eV": -8.7}, "Sb 5p": {"electrons_per_atom": 3.7, "centre_eV": -2.24, "lower_mark_eV": -3.2, "upper_mark_eV": -1.5}, "Se 4p": {"electrons_per_atom": 4.5, "centre_eV": -4.26, "lower_mark_eV": -4.7, "upper_mark_eV": -3.3}}, "states_at_the_fermi_level_per_eV_per_atom": 0.34, "mean_states_per_eV_per_atom_in_ranges_from_the_fermi_level": {"−1.5 to 0 eV": 0.21, "−0.3 to 0 eV": 0.29, "0 to 0.3 eV": 0.43, "0 to 1.5 eV": 0.95}, "shares_at_the_fermi_level_percent": {"La 5d": 72, "La 4f": 13, "Sb 5p": 8, "Se 4p": 2, "the rest": 5}, "states_at_the_fermi_level_per_eV_per_atom_of_its_element": {"La 5d": 0.49, "La 4f": 0.088, "Sb 5s": 0.002, "Sb 5p": 0.086, "Se 4p": 0.044}}, "ground_state": {"method": "r²SCAN+rVV10", "program": "our DFT code", "energy_above_hull_meV_per_atom": 6, "magnetic_order": "none"}, "notes_on_the_results": {"notes": ["Part of La 5d lies far down, among the s bands, which pull its lower mark down to −7.6 eV, so that isn't given as a value.", "Within 1.5 eV of the Fermi level the density of states, per eV and atom and averaged over about 0.1 eV, is highest (4.08) at the upper end of that range. Within 1.5 eV of the Fermi level it is lowest (0.034) at −0.95 eV.", "The remaining notes are on the crystal's structure and ground state.", "Another structure of this formula, one from Alexandria in space group Fddd, lies 6 meV per atom below the crystal."]}, "run_times": {"this_property": ["Our DFT code, r²SCAN+rVV10 single point with density of states (6 atoms, 324 k-points, 1,734-point k-mesh for the density of states): 14 s on 16 vCPUs (AMD EPYC)."]}}